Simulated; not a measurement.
{"formula": "Ti2Pt3Zn", "space_group": "C2/m", "property": "electric field gradients and quadrupole couplings", "method": {"name": "r²SCAN", "program": "dft", "known_error": "These runs use the DFT code's usual PAW data, as the ground state did."}, "notes": ["The gradients are for atoms at rest. Vzz is the tensor's principal value of largest size. A coupling is the size of eQVzz/h, for the isotope's tabulated quadrupole moment Q (Stone, IAEA, INDC(NDS)-0833, 2021). A site's number counts its element's sites in the structure's order.", "Spin–orbit coupling is left out, which can move the gradients at and beside Pt. In our tests it moved some heavy elements' by next to nothing, and Bi's in Bi₂Se₃ by over half.", "The gradients are those of the magnetic state, whose order, uneven filling of the orbitals or slight distortion can give a site a gradient or an asymmetry that the structure's symmetry forbids. Where it makes a site's atoms differ, the largest is given. An NQR line leaves out the hyperfine field of that order, which would split it.", "The remaining notes are on the crystal's structure and ground state.", "r²SCAN can give a metal moments that are too large, or that the real one lacks, and can choose the wrong order."], "caution": "Some of these results are doubtful; see the notes after them.", "structure": {"cell": {"a": 8.557, "b": 3.954, "c": 10.999, "beta": 105.76}, "sites": [["Ti", "2a", 0, 0, 0], ["Ti", "2c", 0, 0, 0.5], ["Ti", "4i", 0.3349, 0, 0.331], ["Pt", "4i", 0.0039, 0, 0.2478], ["Pt", "4i", 0.3333, 0, 0.5831], ["Pt", "4i", 0.335, 0, 0.0813], ["Zn", "4i", 0.3311, 0, 0.8322]], "relaxed_in": "r²SCAN", "starting_structure": "a calculated one from the Alexandria database"}, "values": {"sites": {"Ti1": {"Vzz_1e21_V_per_m2": -0.56, "asymmetry": 0.6, "isotope": "49Ti", "quadrupole_coupling_size_MHz": 3.34, "highest_NQR_line_MHz": 0.688}, "Ti2": {"Vzz_1e21_V_per_m2": 0.97, "asymmetry": 0.7, "isotope": "49Ti", "quadrupole_coupling_size_MHz": 5.82, "highest_NQR_line_MHz": 1.18}, "Ti3": {"Vzz_1e21_V_per_m2": -0.4, "asymmetry": 0.34, "isotope": "49Ti", "quadrupole_coupling_size_MHz": 2.37, "highest_NQR_line_MHz": 0.502}, "Pt1": {"Vzz_1e21_V_per_m2": -2.9, "asymmetry": 0.51, "Vzz_axis": "towards a neighbouring Ti"}, "Pt2": {"Vzz_1e21_V_per_m2": -8.36, "asymmetry": 0.36, "Vzz_axis": "at 36° to its shortest bond (to Ti)"}, "Pt3": {"Vzz_1e21_V_per_m2": 2.77, "asymmetry": 0.49, "Vzz_axis": "at 47° to its shortest bond (to Ti)"}, "Zn": {"Vzz_1e21_V_per_m2": 0.39, "asymmetry": 0.18, "isotope": "67Zn", "quadrupole_coupling_size_MHz": 1.15, "highest_NQR_line_MHz": 0.344}}}, "ground_state": {"method": "r²SCAN", "program": "dft", "energy_above_hull_meV_per_atom": 26, "magnetic_order": "antiferromagnetic"}, "notes_on_the_results": {"notes": ["By Löwdin's projections in the DFT code, Pt1's d orbitals hold 9.01 electrons, and dxy + dx²−y² − (dxz + dyz)/2 − dz² is +0.04, with z along the axis of Vzz; Pt2's d orbitals hold 8.93 electrons, and dxy + dx²−y² − (dxz + dyz)/2 − dz² is −0.01, with z along the axis of Vzz; Pt3's d orbitals hold 9.04 electrons, and dxy + dx²−y² − (dxz + dyz)/2 − dz² is −0.06, with z along the axis of Vzz. These counts move charge from anions to cations, so they compare only between sites with like neighbours, and to about 0.03 electron. A positive imbalance makes Vzz more positive, but uneven p orbitals, which aren't counted, often outweigh it.", "The gradient at Pt1, Pt2 and Pt3 is what is left of large parts that cancel.", "At Ti1, Ti2, Ti3 and Zn, a coarser mesh of k-points may change the gradient by up to a quarter, or by 0.04 × 10²¹ V/m² where it is small.", "We haven't compared a gradient at Pt1, Pt2 and Pt3 with measurement, so the known error doesn't cover it."]}, "run_times": {"this_property": ["r²SCAN single point with electric field gradients (24 atoms, 540 k-points, spin-polarised): 2.1 min on 16 vCPUs (Intel Xeon).", "r²SCAN single point with electric field gradients on a coarser k-mesh as a check (24 atoms, 270 k-points, spin-polarised): 2.7 min on 16 vCPUs (Intel Xeon).", "r²SCAN single point (24 atoms, 270 k-points, spin-polarised): 2.7 min on 16 vCPUs (AMD EPYC).", "Together these used 2.0 vCPU-hours."]}}